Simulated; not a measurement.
{"formula": "HgC12N6H8Br2", "space_group": "P-1", "property": "large polarons", "method": {"name": "r²SCAN+rVV10, by Fröhlich's model and Feynman's solution of it, from the band masses, the Born charges and the vibrations at Γ, with the response to a field in r²SCAN", "program": "dft", "known_error": "In our tests on six simple semiconductors and halides, the electrons' coupling lay within 20% of the value that follows from measurements in five (listed by Devreese, arXiv:cond-mat/0004497) and was half of it in CuCl (whose measured phonon we took from memory), and holes, edges of d or f bands and compounds of Pb, Bi or Po weren't tested."}, "notes": ["Spin–orbit coupling is left out. Where an edge is made of the levels of Hg or Br, other than s levels, it can change that carrier's mass severalfold, and the other values change with the mass.", "Masses are in electron masses, at the polar phonons' energy from each band edge, and α is the Fröhlich coupling. The model leaves out short-range forces, which can trap a carrier whatever its α.", "Here k is in the reciprocal vectors of the cell that is given.", "The remaining notes are on the crystal's structure and ground state.", "The gap in r²SCAN+rVV10 is typically 20 to 30% too narrow, by our tests."], "caution": "Some of these results are doubtful; see the notes after them.", "values": {"electron_frohlich_coupling": 5.02, "electron_polaron_binding_meV": 76, "electron_polaron_mass_m_e": null, "hole_frohlich_coupling": 3.93, "hole_polaron_binding_meV": 62, "hole_polaron_mass_m_e": null, "mean_longitudinal_polar_phonon_meV": 15}, "structure": {"cell": {"a": 7.424, "b": 7.664, "c": 7.414, "alpha": 114.87, "beta": 92.88, "gamma": 109.2}, "sites": [["Hg", "1a", 0, 0, 0], ["C", "2i", 0.1505, 0.5072, 0.4194], ["C", "2i", 0.3263, 0.5156, 0.3344], ["C", "2i", 0.3436, 0.486, 0.8101], ["C", "2i", 0.3441, 0.2986, 0.6652], ["C", "2i", 0.4886, 0.703, 0.4099], ["C", "2i", 0.4871, 0.3349, 0.1221], ["N", "2i", 0.0037, 0.3211, 0.3566], ["N", "2i", 0.1489, 0.6869, 0.5625], ["N", "2i", 0.3252, 0.3353, 0.1908], ["H", "2i", 0.216, 0.4944, 0.8724], ["H", "2i", 0.2153, 0.1555, 0.6087], ["H", "2i", 0.4844, 0.8446, 0.5277], ["H", "2i", 0.482, 0.1858, 0.0073], ["Br", "2i", 0.1383, 0.8291, 0.1652]], "relaxed_in": "r²SCAN+rVV10", "starting_structure": "a measured one from the Crystallography Open Database"}, "ground_state": {"method": "r²SCAN+rVV10", "program": "dft", "energy_above_hull_meV_per_atom": 337, "magnetic_order": "none"}, "notes_on_the_results": {"notes": ["ε∞ is 3.57 and ε₀ is 5.12, and 1/ε∞ − 1/ε₀, as a mean over directions, is 0.0850. The longitudinal polar modes that screen most lie between 8 and 52 meV. One mean stands for them only roughly.", "Electrons, at a point near k = (0.49, −0.23, 0.1): the conductivity mass is 2.3, and α uses ⟨√m⟩² = 2.7. Summed over the polar modes, α is 5.02, and with a mean phonon of 14 meV the length √(ħ/2mω) is 10.0 Å. The polaron is bound by 75.9 meV, and its mass is 12. With the band's anisotropy, the coupling is taken to add to the polaron's mass as α = 5.61 would in a round band. By direction and band, the masses run from about 1.3 to 10 or more, so one mass stands for them only roughly. The polaron's mass counts as no value, since at so strong a coupling it rises steeply with any error in α, and the carrier may trap itself.", "Holes, at the zone-boundary point k = (0.5, 0, 0): the conductivity mass is 1.7, and α uses ⟨√m⟩² = 2.2. Summed over the polar modes, α is 3.93, and with a mean phonon of 15 meV the length √(ħ/2mω) is 10.8 Å. The polaron is bound by 61.8 meV, and its mass is 8.5. With the band's anisotropy, the coupling is taken to add to the polaron's mass as α = 5.51 would in a round band. By direction and band, the masses run from about 0.81 to 12 or more, so one mass stands for them only roughly. The polaron's mass counts as no value, since at so strong a coupling it rises steeply with any error in α, and the carrier may trap itself.", "With so narrow a calculated gap, ε∞ and a light band's mass can be far off, and the polarons' values with them.", "The remaining notes are on the crystal's structure and ground state.", "Its volume ends 6% smaller and its cell's c ends 6% shorter than in the measured structure from which it began. The calculation leaves out thermal and zero-point expansion."]}, "run_times": {"this_property": ["r²SCAN+rVV10 finite-difference Γ-point phonons with their ground state, 2 runs (29 atoms): 23 min (72 k-points) and 56 min (294 k-points) on 16 vCPUs (Intel Xeon).", "r²SCAN DFPT permittivity and Born charges with their ground state (29 atoms, 72 k-points, further k-points of its own for the field's response): 81 s on 16 vCPUs (Intel Xeon).", "r²SCAN+rVV10 single point with band energies, 3 runs (29 atoms, 3×3×3 k-mesh): from 8 s (bands at 1 k-point) to 36 s (bands at 393 k-points) on 16 vCPUs (Intel Xeon), summing to 75 s.", "Together these used 22 vCPU-hours."]}}